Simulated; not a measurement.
{"formula": "ZnInPS", "space_group": "R3m", "property": "Seebeck coefficient against doping and temperature", "of": {"carriers": "electrons"}, "method": {"name": "Boltzmann equation at a constant relaxation time, on HSE06's bands with spin–orbit coupling, as our own script fitted them to its levels and r²SCAN's", "program": "The DFT code and BoltzTraP2 26.3.1", "known_error": "In our only tests with gaps over 1 eV in r²SCAN, on three oxides and TiCoSb, whose gaps reach 2.2 eV, it fell short of all 14 measured coefficients, typically by a third."}, "notes": ["BoltzTraP2 interpolated the bands from 189 k-points that symmetry leaves distinct, and misses further points near the edges by about 1 meV.", "Each mass is that of one parabolic band with as many electrons and the same conductivity or Seebeck coefficient.", "The values without an axis are for grains of all orientations side by side.", "While one sign of carrier conducts, the coefficient depends on how the relaxation time changes with energy, and not on its length. The second set of values has scattering in proportion to the density of states, which in doped crystals missed measurements by more, nearly always falling short, and sometimes had the wrong sign.", "The highest power factor is sought among the dopings of 10¹⁷ to 10²¹ per cm³ that give the coefficient the carriers' own sign, and leave the Fermi level within 0.5 eV of the gap.", "Doping only moves the Fermi level in the static crystal's bands, which is crude at 10²¹ per cm³. Phonon drag and polarons are left out, and whether the crystal can be so doped or so heated isn't calculated.", "The remaining notes are on the crystal's structure and ground state.", "The gap in r²SCAN is typically 20 to 30% too narrow, by our tests."], "caution": "Some of these results are doubtful; see the notes after them.", "values": {"net_doping_per_cm3": [1e+18, 1e+19, 1e+20, 1e+21], "seebeck_coefficient_microvolt_per_K": {"300 K": [-261, -99, -27, null], "600 K": [-352, -169, -54, null], "900 K": [-409, -220, -81, null]}, "seebeck_coefficient_with_scattering_by_density_of_states_microvolt_per_K": {"300 K": [-210, -62, -8, null], "600 K": [-296, -119, -19, null], "900 K": [-348, -161, -31, null]}, "seebeck_coefficient_by_axis_microvolt_per_K": {"a": {"300 K": [-260, -99, -27, null], "600 K": [-352, -169, -54, null], "900 K": [-409, -220, -82, null]}, "c": {"300 K": [-261, -100, -27, null], "600 K": [-353, -170, -53, null], "900 K": [-409, -220, -81, null]}}, "conductivity_over_relaxation_time_1e18_per_ohm_m_s": {"300 K": [0.17, 1.6, 12, null], "600 K": [0.15, 1.5, 11, null], "900 K": [0.14, 1.4, 11, null]}, "conductivity_over_relaxation_time_by_axis_1e18_per_ohm_m_s": {"a": {"300 K": [0.16, 1.5, 11, null], "600 K": [0.15, 1.4, 11, null], "900 K": [0.14, 1.3, 11, null]}, "c": {"300 K": [0.17, 1.6, 12, null], "600 K": [0.16, 1.5, 12, null], "900 K": [0.15, 1.5, 12, null]}}, "undoped_seebeck_coefficient_microvolt_per_K": {"900 K": -490}, "undoped_seebeck_coefficient_with_scattering_by_density_of_states_microvolt_per_K": {"900 K": -916}, "undoped_seebeck_coefficient_by_axis_microvolt_per_K": {"a": {"900 K": -320}, "c": {"900 K": -924}}, "undoped_conductivity_over_relaxation_time_1e18_per_ohm_m_s": {"900 K": 0.00014}, "undoped_conductivity_over_relaxation_time_by_axis_1e18_per_ohm_m_s": {"a": {"900 K": 0.00016}, "c": {"900 K": 0.00012}}, "undoped_carriers_of_each_sign_per_cm3": {"900 K": 770000000000000.0}, "fermi_level_above_the_conduction_band_bottom_eV": {"300 K": [-0.01, 0.1, 0.39, null], "600 K": [-0.08, 0.07, 0.39, null], "900 K": [-0.17, 0.03, 0.37, null]}, "conductivity_mass_in_electron_masses": {"300 K": [0.17, 0.18, 0.24, null], "600 K": [0.18, 0.19, 0.25, null], "900 K": [0.2, 0.2, 0.26, null]}, "seebeck_mass_in_electron_masses": {"300 K": [0.16, 0.16, 0.19, null], "600 K": [0.17, 0.17, 0.2, null], "900 K": [0.17, 0.18, 0.2, null]}, "highest_power_factor_over_relaxation_time_1e10_W_per_m_K2_s": {"300 K": 1.6, "600 K": 4.4, "900 K": 7.9}, "doping_at_that_power_factor_per_cm3": {"300 K": 6e+18, "600 K": 2e+19, "900 K": 4e+19}, "seebeck_coefficient_at_that_power_factor_microvolt_per_K": {"300 K": -133, "600 K": -136, "900 K": -132}, "gap_of_these_bands_eV": 1.65}, "structure": {"cell": {"a": 4.033, "c": 19.538}, "sites": [["Zn", "3a", 0, 0, 0], ["In", "3a", 0, 0, 0.4977], ["P", "3a", 0, 0, 0.1196], ["S", "3a", 0, 0, 0.6279]], "relaxed_in": "r²SCAN", "starting_structure": "a calculated one from the Alexandria database"}, "ground_state": {"method": "r²SCAN", "program": "dft", "energy_above_hull_meV_per_atom": 67, "magnetic_order": "none"}, "notes_on_the_results": {"notes": ["The bands are r²SCAN's, corrected by a fit to HSE06's own levels at 64 k-points. Near the edges the fit misses a point that is left out of it by about 1 meV, on average.", "The bands have a gap of 1.65 eV, against a gap of 1.21 eV in r²SCAN with spin–orbit coupling.", "Within 0.3 eV of their bottom, the conduction bands have minima at Γ (one valley).", "The undoped values hang on the gap, and the coefficient above all on the assumption that electrons and holes have the same relaxation time. At 900 K they hold only for a perfect crystal, since a real one's defects can outnumber so few carriers. At 900 K the coefficient can be tens of μV/K off, since the sums count no state over 18 kT from the Fermi level. At 300 and 600 K the gap is too wide for the sums to give them.", "A null Seebeck coefficient at one doping is where the Fermi level would lie over 0.5 eV beyond the gap, which wasn't calculated."]}, "run_times": {"this_property": ["r²SCAN+SOC single point with band energies, 5 runs (4 atoms, 108 k-points): from 8 s (bands at 3 k-points) to 21 s (bands at 79 k-points) on 4 vCPUs (AMD EPYC), summing to 66 s.", "Gaussian-process model of a hybrid's correction to the bands, 3 runs: 1 to 2 s each on 4 vCPUs (AMD EPYC), summing to 5 s.", "HSE06+SOC single point with band energies, 2 runs (4 atoms, 108 k-points, light settings): 78 s (bands at 28 k-points) and 87 s (bands at 20 k-points) on 16 vCPUs (AMD EPYC).", "BoltzTraP2, band interpolation and Boltzmann transport (4 atoms, 8 bands, 189 irreducible k-points): 21 s on 4 vCPUs (AMD EPYC).", "BoltzTraP2, band interpolation and search for valleys (4 atoms, 8 bands, 189 irreducible k-points): 18 s on 4 vCPUs (AMD EPYC).", "Together these used 51 vCPU-minutes."]}}